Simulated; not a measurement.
{"formula": "CsYP4O12", "space_group": "P2_1/c", "property": "Bader charges", "method": {"name": "r²SCAN, with Bader's analysis of the density", "program": "our DFT code", "known_error": "In our tests on over 100 crystals, our DFT code's and VASP's mean charges of an element differed by 0.01 e in the median, and by about 0.3 e at most, in perchlorates, where our DFT code's match a calculation with all the electrons."}, "notes": ["Sites are numbered by element in the order of the structure's list, and are given only where an element's atoms differ by 0.05 e or more.", "A Bader charge is not an oxidation state: in a salt it's usually smaller, and in an alloy it also counts how the atoms share the space.", "Our own script averages the atoms' charges, and gives any maximum of the density on a bond between two like atoms of a non-metal or metalloid to those atoms.", "The remaining notes are on the crystal's structure and ground state.", "The gap in r²SCAN is typically 20 to 30% too narrow, by our tests."], "values": {"mean_charges_e": {"Cs": 0.91, "Y": 2.41, "P": 3.87, "O": -1.57}, "charges_of_unlike_sites_e": {"O1": -1.59, "O2": -1.55, "O3": -1.55, "O4": -1.61, "O5": -1.55, "O6": -1.6, "O7": -1.61, "O8": -1.55, "O9": -1.55, "O10": -1.55, "O11": -1.54, "O12": -1.55}, "mean_basin_volumes_Å3": {"Cs": 34.5, "Y": 12.1, "P": 2.9, "O": 15.5}}, "structure": {"cell": {"a": 10.281, "b": 8.885, "c": 12.868, "beta": 123.54}, "sites": [["Cs", "4e", 0.2196, 0.064, 0.0407], ["Y", "4e", 0.3163, 0.7267, 0.819], ["P", "4e", 0.0307, 0.0271, 0.2869], ["P", "4e", 0.1995, 0.6096, 0.0271], ["P", "4e", 0.329, 0.1732, 0.3697], ["P", "4e", 0.3895, 0.0913, 0.743], ["O", "4e", 0.0414, 0.5455, 0.9063], ["O", "4e", 0.0788, 0.5841, 0.7273], ["O", "4e", 0.1263, 0.5959, 0.2935], ["O", "4e", 0.1601, 0.1583, 0.3494], ["O", "4e", 0.1627, 0.7118, 0.0993], ["O", "4e", 0.2696, 0.0473, 0.6], ["O", "4e", 0.2818, 0.2073, 0.7597], ["O", "4e", 0.2974, 0.6693, 0.9843], ["O", "4e", 0.3735, 0.0299, 0.3377], ["O", "4e", 0.4235, 0.5424, 0.3237], ["O", "4e", 0.4326, 0.2449, 0.4934], ["O", "4e", 0.4782, 0.6765, 0.7444]], "relaxed_in": "r²SCAN", "starting_structure": "a calculated one from the Materials Project"}, "ground_state": {"method": "r²SCAN", "program": "our DFT code", "energy_above_hull_meV_per_atom": 0, "magnetic_order": "none"}, "run_times": {"this_property": ["Our DFT code, r²SCAN single point with Bader charges (72 atoms, 48 k-points): 89 s on 16 vCPUs (AMD EPYC)."]}}